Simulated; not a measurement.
{"formula": "Fe2B2O5", "space_group": "P-1", "property": "relaxed structure and ground state", "method": {"name": "vdW-DF3-opt2", "program": "VASP 6.6.1", "in_general": "The crystal is relaxed with density functional theory in VASP, a plane-wave PAW code, using vdW-DF3-opt2, a nonlocal van der Waals functional, with spin. DFT starts from a learned potential's guess (PET-MAD or PET-OMat) where that lies near the starting structure, and from the starting structure too where the guess goes far. A few collinear magnetic orders are tried wherever a moment survives, and the relaxation keeps the starting symmetry unless such an order lowers it. All this is at 0 K, for perfectly ordered crystals, without zero-point energy, spin–orbit coupling or a Hubbard U. VASP gives the energies, forces and stresses, and our own optimiser moves the atoms and the cell, with the stress corrected for the finite cutoff.", "caveats": ["This functional's exchange is a GGA's, which makes a magnetic insulator's gap far too narrow, or closes it. In our test rev-vdW-DF2 gave NiCl₂ 1.0 eV, where HSE06 gave 4.2."]}, "notes": ["This functional's exchange is a GGA's, which makes a magnetic insulator's gap far too narrow, or closes it. In our test rev-vdW-DF2 gave NiCl₂ 1.0 eV, where HSE06 gave 4.2."], "values": {"volume_Å3_per_atom": 9.6, "density_g_per_cm3": 4.1, "formation_energy_eV_per_atom": -1.843, "band_gap_eV": 0.19, "least_direct_gap_eV": 0.37, "magnetic_order": "antiferromagnetic", "net_spin_moment_μB_per_formula_unit": 0.0, "largest_atomic_spin_moment_μB": 3.35}, "structure": {"cell": {"a": 3.097, "b": 6.472, "c": 8.862, "alpha": 102.63, "beta": 88.04, "gamma": 94.63}, "sites": [["Fe", "2i", 0.2017, 0.368, 0.1154], ["Fe", "2i", 0.2186, 0.785, 0.6747], ["B", "2i", 0.3223, 0.3077, 0.632], ["B", "2i", 0.3478, 0.8681, 0.1661], ["O", "2i", 0.2605, 0.0723, 0.1637], ["O", "2i", 0.246, 0.2716, 0.4797], ["O", "2i", 0.2914, 0.502, 0.7326], ["O", "2i", 0.2652, 0.6907, 0.0533], ["O", "2i", 0.4506, 0.1402, 0.6944]], "relaxed_in": "vdW-DF3-opt2", "starting_structure": "a calculated one from the Materials Project", "before_relaxation": {"space_group": "P-1", "cell": {"a": 3.212, "b": 6.18, "c": 9.302, "alpha": 104.31, "beta": 90.26, "gamma": 91.57}, "sites": [["Fe", "2i", 0.241, 0.363, 0.1009], ["Fe", "2i", 0.2489, 0.7955, 0.6412], ["B", "2i", 0.3022, 0.3229, 0.6447], ["B", "2i", 0.3427, 0.8731, 0.1682], ["O", "2i", 0.2337, 0.0867, 0.178], ["O", "2i", 0.2376, 0.2768, 0.4969], ["O", "2i", 0.2536, 0.527, 0.7396], ["O", "2i", 0.2562, 0.6892, 0.0566], ["O", "2i", 0.4327, 0.1441, 0.703]]}}, "notes_on_the_results": {"notes": ["Relaxed Fe₂B₂O₅: space group P-1, 18 atoms in the primitive cell, 9.60 Å³ per atom, 4.10 g/cm³", "Neighbours: Fe1 and Fe2 have 6 O at 1.98 to 2.32 Å and 1 Fe at 2.56 Å [FeO₆ octahedron, uneven bonds, angles 61 to 106°]. B1 and B2 have 3 O at 1.34 to 1.42 Å. O1, O3 and O4 have 1 B at 1.36 to 1.38 Å and 3 Fe at 2.04 to 2.27 Å. O2 has 1 B at 1.34 Å and 2 Fe at 1.98 and 2.12 Å. O5 has 2 B at 1.41 and 1.42 Å (134° apart) and 1 Fe at 2.32 Å.", "Formation energy: −1.843 eV per atom, from ferromagnetic bcc Fe (space group Im-3m), α-rhombohedral B (space group R-3m) and O₂ molecules.", "Magnetism: antiferromagnetic, with no net moment. Spins are parallel out to 3.36 Å, and opposed in all of the Fe2–Fe2 pairs at 4.42 Å and in all at 4.68 Å. The spins form alternating (011) layers, 4.6 Å apart. The moments within atomic spheres, whose radii are about 0.4 of each atom's shortest bond and so grow with it, are Fe1 ±3.35, Fe2 ±3.31, O1 ±0.11, O2 ±0.08, O3 ±0.12, O4 ±0.09 μB.", "This is the lowest state found from 35 collinear starts. On the structure relaxed from parallel spins, rougher runs with fewer k-points give the states these energies in meV per Fe, by the share of pairs that are opposed: this order (none of Fe1–Fe2 at 2.56 Å, none of Fe1–Fe1 at 3.27 Å, all of Fe2–Fe2 at 4.42 Å and none at 4.79 Å), −12.1; none of Fe1–Fe2 at 2.56 Å, all of Fe1–Fe1 at 3.27 Å, all of Fe2–Fe2 at 4.42 Å and none at 4.79 Å, −9.7; none of Fe1–Fe2 at 2.56 Å, all of Fe1–Fe1 at 3.27 Å, all of Fe2–Fe2 at 4.42 Å and all at 4.79 Å, −7.9; parallel, 0; all of Fe1–Fe2 at 2.56 Å, none of Fe1–Fe1 at 3.27 Å, none of Fe2–Fe2 at 4.42 Å and none at 4.79 Å, +308. With the full k-points, and relaxed only where that promised a gain, this state lies 13.0 meV per Fe below parallel spins. Relaxing this order promised next to no gain, so its structure is the one to which the parallel start relaxed. The list leaves out further states, from −7.5 up.", "Band gap (vdW-DF3-opt2): 0.19 eV, indirect. The least direct gap is 0.37 eV. That is in the zone of the magnetic cell, which is twice as large as the crystal's primitive cell and folds its bands."]}, "run_times": {"this_calculation": ["The learned potential PET-OMat, first guess at the structure, which DFT may not use (18 atoms): 10 s on 4 vCPUs (AMD EPYC).", "VASP, vdW-DF3-opt2 single point, 45 runs: from 1.7 min (18 atoms, 60 k-points, light settings) to 38 min (36 atoms, 36 k-points, spin-polarised, light settings) on 32 vCPUs, summing to 6.0 h.", "The learned potential PET-OMat, finite-difference Hessian to precondition DFT's relaxation, 4 runs (18 atoms): 10 to 20 s each on 4 vCPUs (AMD EPYC), summing to 57 s.", "VASP, vdW-DF3-opt2 relaxation, 4 runs (18 atoms): from 4.4 min (80 k-points, 3 steps) to 56 min (120 k-points, spin-polarised, 13 steps) on 32 vCPUs (AMD EPYC), summing to 92 min.", "VASP, vdW-DF3-opt2 single point with band energies (36 atoms, 60 k-points, bands at 279 k-points, spin-polarised): 94 min on 32 vCPUs (AMD EPYC).", "Together these used 291 vCPU-hours."]}}